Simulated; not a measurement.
{"material": "amorphous SiO₂/largely crystalline HfO₂ with an oxide layer of 50% Be and 50% Tm", "family": "dipole layers between amorphous silica and largely crystalline hafnia", "design": {"dopant": "Be", "codopant": "Tm", "share": 50}, "added_cations_1e14_per_cm2": {"Be": 3.63, "Tm": 3.63}, "method": "Learned potentials made this structure. NEP89 quenched the two films, and PET-MAD relaxed them, and then, with every mass set to 25 u, melted the middle of the stack at 5000 K, held it at 3200 K for 4.5 ps, cooled it to 1400 K in 9 ps and then to 100 K, and relaxed it. r²SCAN in our DFT code at 500 eV (PAW, Γ point, dipole correction) then relaxed it for up to 12 steps, towards 0.12 eV/Å. Atoms tagged 0 stayed where the potentials put them, and those tagged 2 moved as one body. The undoped stacks' and crystalline oxides' values were calculated beforehand in our DFT code, with the same PAW files. A threshold shift is the vacuum step of a blank, which is the same stack with a layer of HfO₂, less this stack's. The learned potential is poor for open 4f shells, so it melted Lu in place of Tm, and only the DFT relaxation tells the two apart. There Tm is trivalent, with its 4f electrons held in the core, so their levels are left out of the gap.", "check_against_measurements": "This method missed its check: for six elements, differences between mean shifts were 0.32 V off, where 0.25 was allowed and predicting no change gives 0.44. That supports a large change's direction, and not its size. The other quantities are unchecked. No measured shift was compared for Be. No measured shift was compared for Tm.", "limits": "There is no silicon channel, gate metal or fixed charge, and the layer was put at the interface by hand. The potentials have no explicit long-range electrostatics. PET-MAD's energies favour large dipoles more than r²SCAN's do, so it probably exaggerates differences between layers. The slab's free faces can set its gap. The melt's height is fixed by an assumed volume for each oxide, which the added thickness mostly repeats.", "note": "This is one small glass. Its step scatters from glass to glass by 0.6 to 1.2 V, depending on the layer, so only the mean of many is a prediction. A state's shares are as our DFT code divides it among the atoms, and another division would give other shares.", "caution": "Some of these results are doubtful; see the notes after them.", "zero_of_the_shifts": "The blank only adds HfO₂ to HfO₂, which should shift nothing, yet its vacuum step lies 0.26 ± 0.05 V from that of the stack with no layer, for an unknown cause. So the zero of these shifts is unsure by about that much, and those from the blank were mostly more negative than the measured ones. This layer's mean shift is negative from the blank and positive from the stack with no layer, so the calculation doesn't show which way it moves a threshold.", "threshold_shift_of_all_cells_V": {"mean": -0.06, "standard_error": 0.083, "cells": 127, "mean_from_the_stack_with_no_layer": 0.203}, "r2SCAN": {"vacuum_step_hafnia_less_silica_eV": -1.345, "slab_gap_eV": 4.334, "highest_filled_state_shares": {"O": 0.96, "Si": 0.0, "Hf": 0.04, "Be": 0.0, "Tm": 0.0}, "lowest_empty_state_shares": {"O": 0.39, "Si": 0.0, "Hf": 0.61, "Be": 0.0, "Tm": 0.0}, "threshold_shift_V": -0.044, "largest_force_left_eV_per_angstrom": 0.09, "dopants": {"Be": {"effective_coordination_number": 3.53, "oxygen_bond_angstrom": 1.596, "share_of_its_oxygens_on_Si": 0.58, "share_of_its_oxygens_on_Hf": 0.5}, "Tm": {"effective_coordination_number": 5.11, "oxygen_bond_angstrom": 2.225, "share_of_its_oxygens_on_Si": 0.58, "share_of_its_oxygens_on_Hf": 0.42}}, "Si_O_Si_bridges": 38, "oxygens_on_one_Si": 21, "O_O_bonds": 0}, "structure_from_the_learned_potentials": {"cell_angstrom": [10.5, 10.5, 28.0], "elements": "O O O Si O O Si Si O O O O O O Si O O Si Si O O O Si O O Si Si Si Si O O O Si Si O O O O O O O O O Si O Si O O O O O O Si Si Si O Si O Si O Si O O Si O Si Si O O O O O O O Hf O O O Hf O O O Hf O O O O Hf Hf Hf O Hf Hf Hf O Hf Hf O Hf O Hf Hf O O O Hf Hf O O O O O Hf O O O Hf O O O Hf Hf O Hf O Hf Hf O O O O O O O O O Hf O O O O O O O O Be O O Be Be Be O O Tm Tm O O O O O Tm Tm", "tags": "001010111011001110000110000011110101011110001100110011000111111100001100212122211211121222112121112111212212211112122212222121111112221122221212111111111111111111", "positions_angstrom": [[1.993, 1.491, 8.703], [4.124, 2.274, 7.306], [6.622, 6.833, 10.63], [9.264, 4.665, 5.782], [7.68, 0.752, 10.15], [5.684, 2.677, 5.274], [4.66, 10.369, 9.34], [3.497, 4.34, 10.951], [5.022, 1.341, 9.799], [8.797, 4.752, 7.336], [2.239, 8.648, 14.522], [0.784, 5.826, 9.617], [2.145, 7.383, 7.766], [10.11, 0.345, 8.458], [6.224, 5.34, 10.322], [4.643, 9.004, 13.16], [3.316, 3.595, 9.565], [0.971, 0.713, 7.695], [4.201, 2.12, 5.7], [4.209, 0.537, 5.338], [8.827, 8.846, 5.791], [2.665, 3.512, 14.757], [8.645, 10.36, 9.09], [0.707, 1.694, 6.413], [6.186, 9.282, 5.771], [2.077, 8.446, 6.533], [9.853, 7.606, 6.101], [4.667, 9.713, 6.159], [2.682, 1.92, 14.56], [5.731, 5.341, 15.192], [7.02, 2.66, 16.885], [6.625, 4.711, 8.883], [0.854, 7.152, 8.731], [9.451, 2.884, 11.052], [7.365, 2.613, 7.405], [4.57, 5.574, 10.588], [4.688, 10.034, 7.747], [4.213, 1.477, 15.097], [0.027, 1.649, 11.269], [0.901, 8.437, 9.724], [4.021, 6.65, 13.334], [10.065, 7.369, 7.727], [2.804, 2.816, 5.127], [7.881, 3.848, 8.323], [3.163, 9.955, 9.738], [7.189, 9.793, 11.089], [1.689, 9.894, 7.138], [1.978, 3.761, 7.404], [10.254, 4.225, 11.399], [2.205, 5.016, 11.634], [3.549, 8.567, 5.858], [7.71, 10.076, 7.794], [3.675, 4.673, 17.963], [0.686, 5.517, 11.23], [2.926, 2.761, 8.273], [8.186, 3.61, 5.108], [1.425, 3.113, 6.019], [5.669, 9.348, 10.31], [0.873, 0.789, 12.382], [10.49, 0.259, 13.645], [3.731, 8.067, 14.181], [8.306, 2.687, 12.159], [8.516, 9.134, 10.216], [2.133, 9.052, 10.563], [9.304, 6.249, 5.365], [7.235, 2.443, 5.783], [7.643, 9.903, 6.184], [7.726, 0.898, 5.492], [8.773, 3.19, 9.553], [3.089, 7.852, 11.054], [0.268, 4.088, 5.448], [0.856, 7.983, 5.55], [8.309, 4.9, 22.839], [2.73, 9.853, 17.75], [1.765, 3.147, 22.463], [10.044, 3.016, 17.277], [8.307, 1.401, 22.835], [0.293, 10.148, 21.078], [9.68, 8.398, 21.364], [1.924, 7.361, 17.646], [7.12, 8.546, 12.332], [0.291, 3.15, 21.076], [3.711, 8.084, 17.546], [2.009, 1.631, 18.478], [10.184, 4.865, 19.356], [3.016, 10.155, 20.88], [4.876, 8.494, 19.151], [1.765, 10.148, 22.465], [1.766, 6.647, 22.459], [7.016, 6.648, 22.467], [0.044, 6.687, 12.111], [3.618, 1.181, 17.276], [4.432, 8.4, 21.361], [0.955, 10.257, 18.8], [3.06, 8.4, 22.831], [8.73, 1.603, 17.571], [0.494, 6.628, 18.751], [7.626, 9.086, 18.23], [7.012, 3.147, 22.464], [6.459, 3.272, 13.902], [6.068, 3.157, 18.669], [0.728, 3.182, 18.806], [0.617, 1.399, 22.891], [4.556, 4.626, 19.313], [3.06, 4.897, 22.83], [9.679, 1.398, 21.364], [0.659, 9.752, 15.183], [5.868, 8.402, 22.892], [5.541, 3.147, 21.073], [7.09, 4.876, 18.66], [0.064, 8.485, 19.37], [1.888, 0.965, 15.644], [6.146, 10.242, 18.954], [3.018, 6.65, 20.875], [1.454, 9.956, 11.696], [5.544, 6.65, 21.077], [4.427, 1.397, 21.364], [0.618, 4.901, 22.889], [9.415, 8.394, 14.908], [8.267, 10.148, 20.88], [7.015, 10.148, 22.464], [9.677, 4.899, 21.364], [8.31, 8.398, 22.837], [7.551, 6.745, 18.553], [0.619, 8.396, 22.89], [7.871, 8.951, 16.134], [4.952, 7.63, 11.57], [8.248, 0.474, 16.039], [2.149, 1.571, 13.051], [10.071, 1.31, 19.243], [7.281, 1.453, 19.031], [8.266, 6.648, 20.881], [0.294, 6.648, 21.07], [5.867, 4.898, 22.888], [9.295, 6.78, 17.751], [4.236, 6.018, 17.23], [4.43, 4.898, 21.359], [5.866, 1.398, 22.89], [3.013, 3.144, 20.876], [3.058, 1.4, 22.839], [6.539, 0.307, 12.351], [8.263, 3.152, 20.88], [10.474, 10.135, 17.083], [5.546, 10.149, 21.071], [4.44, 7.873, 15.642], [7.582, 3.97, 12.749], [7.987, 5.302, 13.617], [4.287, 3.263, 17.321], [6.201, 9.532, 13.324], [5.442, 6.48, 16.137], [6.911, 4.681, 14.562], [5.346, 0.054, 17.126], [6.604, 9.605, 14.801], [8.799, 7.189, 13.083], [6.137, 2.165, 11.368], [4.699, 1.386, 19.184], [4.267, 3.418, 12.026], [6.717, 7.221, 16.769], [2.068, 4.654, 18.201], [6.699, 4.311, 11.432], [4.272, 4.492, 13.93], [6.395, 1.392, 15.213]]}, "structure_after_r2SCAN": {"cell_angstrom": [10.5, 10.5, 28.0], "elements": "O O O Si O O Si Si O O O O O O Si O O Si Si O O O Si O O Si Si Si Si O O O Si Si O O O O O O O O O Si O Si O O O O O O Si Si Si O Si O Si O Si O O Si O Si Si O O O O O O O Hf O O O Hf O O O Hf O O O O Hf Hf Hf O Hf Hf Hf O Hf Hf O Hf O Hf Hf O O O Hf Hf O O O O O Hf O O O Hf O O O Hf Hf O Hf O Hf Hf O O O O O O O O O Hf O O O O O O O O Be O O Be Be Be O O Tm Tm O O O O O Tm Tm", "tags": "001010111011001110000110000011110101011110001100110011000111111100001100212122211211121222112121112111212212211112122212222121111112221122221212111111111111111111", "positions_angstrom": [[1.993, 1.491, 8.703], [4.124, 2.274, 7.306], [6.665, 6.897, 10.443], [9.264, 4.665, 5.782], [7.698, 0.793, 10.104], [5.684, 2.677, 5.274], [4.678, 10.406, 9.327], [3.571, 4.356, 10.931], [5.047, 1.377, 9.782], [8.797, 4.752, 7.336], [2.357, 8.672, 14.336], [0.812, 5.806, 9.58], [2.145, 7.383, 7.766], [10.11, 0.345, 8.458], [6.272, 5.388, 10.238], [4.727, 9.088, 13.001], [3.344, 3.594, 9.56], [0.971, 0.713, 7.695], [4.201, 2.12, 5.7], [4.209, 0.537, 5.338], [8.827, 8.846, 5.791], [2.591, 3.637, 14.54], [8.658, 10.382, 9.068], [0.707, 1.694, 6.413], [6.186, 9.282, 5.771], [2.077, 8.446, 6.533], [9.853, 7.606, 6.101], [4.667, 9.713, 6.159], [2.745, 2.074, 14.254], [5.922, 5.508, 15.116], [7.172, 2.915, 16.552], [6.598, 4.692, 8.82], [0.854, 7.152, 8.731], [9.504, 2.902, 11.003], [7.365, 2.613, 7.405], [4.63, 5.589, 10.533], [4.688, 10.034, 7.747], [4.356, 1.838, 14.709], [0.027, 1.622, 11.112], [0.921, 8.437, 9.716], [4.191, 6.686, 13.256], [10.065, 7.369, 7.727], [2.804, 2.816, 5.127], [7.881, 3.848, 8.323], [3.187, 9.993, 9.75], [7.22, 9.839, 11.048], [1.689, 9.894, 7.138], [1.978, 3.761, 7.404], [10.359, 4.198, 11.37], [2.287, 5.041, 11.599], [3.549, 8.567, 5.858], [7.71, 10.076, 7.794], [3.796, 4.943, 17.692], [0.772, 5.5, 11.192], [2.926, 2.761, 8.273], [8.186, 3.61, 5.108], [1.425, 3.113, 6.019], [5.715, 9.398, 10.26], [0.919, 0.839, 12.229], [10.583, 0.419, 13.557], [3.85, 8.129, 14.012], [8.375, 2.724, 12.127], [8.562, 9.182, 10.213], [2.171, 9.044, 10.537], [9.304, 6.249, 5.365], [7.235, 2.443, 5.783], [7.643, 9.903, 6.184], [7.726, 0.898, 5.492], [8.784, 3.22, 9.538], [3.144, 7.85, 11.003], [0.268, 4.088, 5.448], [0.856, 7.983, 5.55], [8.508, 5.225, 22.522], [2.901, 10.149, 17.544], [1.964, 3.472, 22.146], [10.18, 3.305, 16.92], [8.506, 1.725, 22.518], [0.492, 10.473, 20.761], [9.879, 8.722, 21.047], [1.998, 7.68, 17.249], [7.141, 8.557, 12.239], [0.49, 3.474, 20.759], [3.821, 8.354, 17.273], [2.127, 1.967, 18.126], [10.293, 5.2, 19.015], [3.215, 10.48, 20.563], [5.002, 8.811, 18.858], [1.965, 10.473, 22.148], [1.965, 6.971, 22.142], [7.215, 6.972, 22.15], [0.143, 6.694, 12.042], [3.716, 1.483, 16.935], [4.631, 8.725, 21.045], [1.12, 10.584, 18.517], [3.259, 8.725, 22.514], [8.852, 1.908, 17.259], [0.601, 6.963, 18.392], [7.729, 9.337, 18.059], [7.212, 3.472, 22.147], [6.568, 3.414, 13.792], [6.213, 3.421, 18.321], [0.827, 3.504, 18.46], [0.816, 1.724, 22.574], [4.728, 4.885, 19.0], [3.259, 5.222, 22.513], [9.878, 1.723, 21.047], [0.814, 9.815, 14.986], [6.068, 8.726, 22.575], [5.741, 3.472, 20.757], [7.28, 5.108, 18.416], [0.254, 8.796, 19.078], [2.131, 1.022, 15.365], [6.257, 10.549, 18.633], [3.217, 6.974, 20.559], [1.458, 9.935, 11.667], [5.743, 6.974, 20.76], [4.626, 1.722, 21.047], [0.818, 5.226, 22.572], [9.618, 8.505, 14.729], [8.466, 10.473, 20.564], [7.214, 10.473, 22.147], [9.877, 5.223, 21.047], [8.509, 8.723, 22.52], [7.672, 6.985, 18.375], [0.818, 8.72, 22.573], [8.12, 9.075, 16.016], [5.031, 7.646, 11.464], [8.37, 0.624, 15.871], [2.217, 1.675, 12.764], [10.212, 1.64, 18.925], [7.422, 1.746, 18.736], [8.465, 6.973, 20.564], [0.493, 6.972, 20.753], [6.067, 5.223, 22.572], [9.373, 7.199, 17.443], [4.322, 6.306, 16.998], [4.63, 5.223, 21.043], [6.065, 1.722, 22.573], [3.212, 3.468, 20.56], [3.258, 1.724, 22.522], [6.629, 0.364, 12.334], [8.463, 3.476, 20.563], [10.637, 10.334, 16.828], [5.745, 10.474, 20.754], [4.627, 8.111, 15.442], [7.682, 4.057, 12.677], [8.143, 5.371, 13.53], [4.392, 3.572, 16.964], [6.292, 9.532, 13.246], [5.595, 6.714, 15.963], [7.077, 4.787, 14.504], [5.48, 0.416, 16.779], [6.804, 9.619, 14.68], [8.912, 7.262, 12.98], [6.228, 2.232, 11.301], [4.837, 1.714, 18.866], [4.378, 3.462, 11.996], [6.828, 7.455, 16.623], [2.198, 4.96, 17.934], [6.819, 4.406, 11.354], [4.458, 4.442, 13.972], [6.542, 1.422, 14.934]]}, "notes_on_the_results": {"known_limit": "Where our DFT code holds a lanthanide's 4f shell in the core, it uses pslibrary's PAW files with an added f projector. That projector was set by agreement with VASP, so a repeat in VASP isn't wholly independent. "}, "run_times": ["melt and quench of 2 cells with the learned potential PET-MAD, 64 runs (162 atoms): 2,083 to 5,245 s each on 4 vCPUs (AMD EPYC, Intel Xeon).", "r²SCAN relaxation in our DFT code, 128 runs (162 atoms): 116 to 1,040 s each on 16 vCPUs (AMD EPYC, Intel Xeon).", "HSE06 single point in our DFT code, 4 runs (162 atoms): 441 to 1,067 s each on 16 vCPUs (AMD EPYC, Intel Xeon)."]}